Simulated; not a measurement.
{"formula": "BaNiO2", "space_group": "Cmcm", "property": "point defect", "of": {"defect": "Cl on O's site"}, "method": {"name": "r²SCAN supercell at one k-point, searched from several starting structures in PBEsol, corrected for its size, and set against HSE06's band edges", "program": "VASP 6.6.1, with our DFT code for the band edges and the permittivity, and pydefect 0.10.1 for the correction", "known_error": "Twenty donors' levels were 0.15 eV from measured ones on average, but the seven deeper than 0.1 eV were 0.4 off and the worst 1.4; formation energies were 0.5 eV off for Schottky and Frenkel pairs, nearly all in halides, and a like calculation of neutral oxygen vacancies was 0.8 eV off."}, "notes": ["Charges from +1 to −1 were calculated, in a supercell of 48 atoms whose images lie 9.5 Å apart. There, at one mean-value k-point, away from Γ, VASP relaxed ten defect structures with PBEsol, and then, with r²SCAN, the best at each charge that the defect held. A relaxation stops, often at its first step in the second functional, once it is predicted to gain under 4 meV more in the first or 8 meV in the second, and that gain is counted. One that runs out of steps may have up to 50 meV left. The size correction (after Kumagai and Oba) uses a static permittivity of 11 to 74 by axis.", "Cl₂ and O₂ are taken as no richer than at 1000 K and 1 bar, and all else is at 0 K."], "structure": {"cell": {"a": 5.707, "b": 9.254, "c": 4.75}, "sites": [["Ba", "4c", 0, 0.3449, 0.25], ["Ni", "4a", 0, 0, 0], ["O", "8g", 0.2192, 0.0795, 0.25]], "relaxed_in": "r²SCAN", "starting_structure": "a calculated one from the Materials Project"}, "values": {"host_band_gap_eV": 2.68, "stable_charges": [1, 0, -1], "transition_levels": [{"charges": "+1/0", "above_valence_band_eV": 1.29, "below_conduction_band_eV": 1.39}, {"charges": "0/-1", "above_valence_band_eV": 2.02, "below_conduction_band_eV": 0.66}], "formation_energy_with_fermi_level_at_valence_band_top_eV": {"+1": 1.31, "0": 2.6, "-1": 4.62}, "formation_energy_with_fermi_level_in_mid_gap_eV": 2.6, "growth_for_these_energies": {"favours_the_defect": "most", "chemical_potentials_from_elements_at_0_K_eV": {"Cl": -2.69, "O": -2.33}, "in_equilibrium_with": ["elemental Ni", "solid NiO from the Materials Project", "solid Ba₄OCl₆ from the Materials Project"]}, "unpaired_electrons": {"+1": 0, "0": 1, "-1": 0}, "capture_of_a_carrier": {"charge_before": 1, "captures": "electron", "zero_phonon_line_eV": 1.39, "relaxation_energy_eV": 0.79, "mean_phonon_energy_meV": 51, "huang_rhys_factor": 15.5, "classical_barrier_to_nonradiative_capture_eV": 0.12, "emission_peak_if_radiative_eV": 0.6, "emission_width_at_300_K_eV": 0.54}}, "ground_state": {"method": "r²SCAN", "program": "our DFT code", "energy_above_hull_meV_per_atom": 0, "magnetic_order": "none"}, "notes_on_the_results": {"notes": ["Aligned by the mean electrostatic potential, HSE06's valence-band top lies 1.36 eV below r²SCAN's, and its conduction-band bottom 0.50 eV above r²SCAN's, whose gap is 0.82 eV with the supercell's settings. Unless it is said below, a deep level stays put while those edges move, so its depth changes by that edge's shift.", "At a charge of +1, it has 2 Ni at 2.24 Å and 4 Ba at 2.90 to 3.01 Å, where O had 2 Ni at 1.88 Å and 4 Ba at 2.70 to 2.95 Å, and lies 0.4 Å off the site. At a charge of 0, with one unpaired electron and 69% of the atoms' spin on two Ni, it has 2 Ni at 2.50 Å, 4 Ba at 2.83 to 2.98 Å and 2 O at 2.89 to 3.04 Å, where O had 2 Ni at 1.88 Å, 1 O at 2.50 Å and 4 Ba at 2.70 to 2.95 Å, and lies 0.6 Å off the site. At a charge of −1, it has 1 O at 2.65 Å, 3 Ba at 2.82 to 2.87 Å and 2 Ni at 3.00 Å, where O had 2 Ni at 1.88 Å and 4 Ba at 2.70 to 2.95 Å (of which 1 Ba is now 3.27 Å away and 2 Ni are now 3.46 to 3.49 Å away), and lies 1.6 Å off the site.", "At a charge of +1 the defect can capture an electron from the conduction-band bottom, which frees 1.39 eV. The atoms then move, by 2.5 amu^½ Å in mass-weighted distance, and give 0.79 eV to phonons, so the emission peaks at 0.60 eV. Of that relaxation, 0.31 eV is the correction for the cell's size, mostly for the ions' polarisation beyond it. The motion and its forces are only those within the cell. By the forces that set off that motion, the phonons' mean energy is 51 meV, and so the Huang–Rhys factor is 16. That makes the band 0.47 eV wide at half its height in the cold, and 0.54 eV at 300 K. The two states' parabolas cross 0.12 eV up, which is the classical barrier to capture without light. Any error in HSE06's gap passes into these energies. Stiff modes rule the phonons' mean energy, so the Huang–Rhys factor is a lower bound. The electron is taken from its band's edge, though by this method it first traps itself in this crystal, by perhaps 0.61 eV, which would lower the zero-phonon line by as much. In our tests in GaN, this method's emission peaks were 0.15 to 0.9 eV too low.", "The level (+1/0) lies inside r²SCAN's own valence band, and would leave the gap if it moved with that edge to HSE06's. By this method, the last electron at a charge of −1 is bound hardly more deeply, if at all, than one that traps itself in the perfect crystal, which gains perhaps 0.61 eV with its self-interaction avoided. So it may belong or pass to the host, and that charge may not be stable. Only the nearest neighbours are listed, so longer bonds may be left out. The host's Ni may turn high-spin beside a defect, which wasn't sought, so lower states may have been missed. In such a compound of Ni, HSE06's gap may be too wide as well as too narrow, and the levels' depths err with it. The edges' error also passes into the formation energies of charged states, and of those with a shallow or localised carrier.", "The remaining notes are on the crystal's structure and ground state.", "At its size, the gap in r²SCAN is typically 20 to 40% too narrow, by our tests, and can be under half the real one."]}, "run_times": {"this_property": ["Our DFT code, r²SCAN single point (8 atoms, 72 k-points): 6 s on 4 vCPUs (AMD EPYC).", "Our DFT code, HSE06 single point with band energies (8 atoms, 126 k-points, bands at 5 k-points): 72 s on 16 vCPUs (AMD EPYC).", "Our DFT code, r²SCAN single point with band energies (8 atoms, 180 k-points, bands at 4 k-points): 7 s on 4 vCPUs (AMD EPYC).", "Our DFT code, r²SCAN DFPT Γ-point phonons, permittivity and Born charges with their ground state (8 atoms, 216 k-points, further k-points of its own for the field's response): 41 s on 16 vCPUs (AMD EPYC).", "Our DFT code, r²SCAN DFPT Γ-point phonons with their ground state (8 atoms, 756 k-points): 35 s on 16 vCPUs (AMD EPYC).", "pydefect, finite-size charge corrections, 10 runs: 2 to 3 s each on 4 vCPUs (AMD EPYC), summing to 25 s.", "Its runs, timed or not, include those on the perfect crystal, and any on an element, but not those behind its hull of competing phases."]}}